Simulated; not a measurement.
{"formula": "CsPuF5", "space_group": "C2/c", "property": "relaxed structure and formation energy", "method": {"name": "r²SCAN+U (U = 1 eV on Pu)", "program": "dft", "known_error": "On 18 oxides and halides of Np and Pu in our tests, each left out of the fit of its elements' energies, it missed measured formation enthalpies by 0.04 eV per atom on average, but, partly against estimated enthalpies, it put some halides 0.05 to 0.27 too low."}, "notes": ["The values with spin–orbit coupling rest on a further run, with no atom moved and the spins started along c. All the others leave it out.", "The hull is built from a list of measured and predicted phases of these elements, in the same method. Most of those were relaxed by a learned potential and then loosely by DFT, which in a few left the potential's cell as it was.", "The energies of the metals with a U, and of O₂, F₂ and Cl₂, each have a shift that is fitted to measured formation enthalpies.", "The density takes Pu's mass number as 244.", "A label such as F1 counts that element's sites, in the structure's order.", "The formation energy is relative to bcc Cs, Pu's fitted energy and F₂'s fitted energy.", "Our list of phases has no other structure of this formula, so none was compared.", "The moments on plutonium are the spins alone, without the orbital moment, which opposes the spin and is usually as large or larger. The real moments on plutonium, and their order, may be quite different, or they may vanish.", "Plutonium has no stable isotope, so this crystal is radioactive.", "The formation energy isn't corrected for spin–orbit coupling.", "In our tests on NpO₂ and PuO₂, the gap in r²SCAN+U was 0.9 to 1.4 eV too narrow (against the measured gaps in McCleskey et al., J. Appl. Phys. 113, 013515, 2013).", "With spin–orbit coupling a gap in r²SCAN+U is usually too narrow, so it needn't be nearer the real one than the gap without.", "r²SCAN+U can choose the wrong magnetic order, or give one to a crystal that really has none."], "caution": "Some of these results are doubtful; see the notes after them.", "structure": {"cell": {"a": 11.437, "b": 8.252, "c": 9.014, "beta": 118.83}, "sites": [["Cs", "4e", 0, 0.4721, 0.25], ["Pu", "4a", 0, 0, 0], ["F", "4e", 0, 0.0472, 0.25], ["F", "8f", 0.0093, 0.2567, 0.9808], ["F", "8f", 0.2087, 0.0239, 0.6187]], "relaxed_in": "r²SCAN+U (U = 1 eV on Pu)", "before_relaxation": {"source": "a calculated one from the Alexandria database", "space_group": "C2/c", "cell": {"a": 10.824, "b": 8.271, "c": 9.055, "beta": 111.53}, "sites": [["Cs", "4e", 0, 0.4772, 0.25], ["Pu", "4a", 0, 0, 0], ["F", "4e", 0, 0.0358, 0.25], ["F", "8f", 0.0066, 0.2565, 0.9805], ["F", "8f", 0.2082, 0.0092, 0.5932]]}}, "values": {"formation_energy_eV_per_atom": -3.607, "energy_above_hull_meV_per_atom": 84, "band_gap_eV": 2.05, "gap_is_direct": true, "least_direct_gap_eV": 2.05, "density_g_per_cm3": 4.21, "volume_Å3_per_atom": 26.62, "magnetic_order": "ferromagnetic", "kind_of_order_is_decided_in_this_method": false, "net_moment_μB_per_formula_unit": 4.0, "band_gap_with_spin_orbit_eV": 1.94, "dimensions_of_bonding": 3, "is_polar": false, "nearest_neighbours_Å": {"Pu–F": 2.1, "Cs–F": 2.95}, "neighbours": {"Cs": "7 F (6 at 2.95 to 3.05 and 1 at 3.51 Å)", "Pu": "6 F (2 at 2.10, 2 at 2.13 and 2 at 2.29 Å) [PuF₆ octahedron, angles 86 to 94°]", "F1": "2 Pu at 2.29 Å (160° apart) and 1 Cs at 3.51 Å", "F2": "1 Pu at 2.13 Å and 2 Cs at 3.02 and 3.05 Å", "F3": "1 Pu at 2.10 Å and 1 Cs at 2.95 Å"}, "lowest_mixture_of_other_formulas": [{"formula": "Cs2PuF6", "space_group": "P-3m1", "share_of_atoms": 0.514, "formation_energy_eV_per_atom": -3.548, "structure_is_from": "OQMD"}, {"formula": "CsPu3F13", "space_group": "Pmc2_1", "share_of_atoms": 0.486, "formation_energy_eV_per_atom": -3.842, "structure_is_by_analogy": true}], "energy_above_that_mixture_meV_per_atom": 84}, "notes_on_the_results": {"notes": ["DFT reaches this structure both by itself and after a learned potential has taken the relaxation's first steps. No distortion of lower symmetry was looked for, except any that an order of spins or orbitals brings, so the crystal may be unstable against one.", "The lowest orders that were compared lie within 1 meV per magnetic atom of each other, so in this method the crystal would order only below about 10 K, if at all, unless other pairs of spins couple more strongly.", "Through its 6 F, Pu shares corners with 2 Pu (Pu–F–Pu 160°). That count leaves out Cs.", "The magnetic order is undecided, since the lowest states are too close to rank with confidence.", "Occupations of the f shells' natural orbitals, out of 1 for each spin, with U = 1 eV on Pu: Pu, majority 0.99 × 3, 0.98, 0.17, 0.13, 0.05 and minority 0.13, 0.11, 0.07, 0.05, 0.04, 0.03, 0.00. These 5f orbitals are found without spin–orbit coupling, which would mix them, so the real states are combinations of them.", "The electrons with a U may settle in several states, and this is the lowest that a search found in this cell.", "The band gap is direct, at a point near k = (0, 0.64, 0). Both edges of the gap belong to the majority spin. The conduction bands are as low at the zone-boundary point k = (1, 0, 0), to within 0.01 eV. Here k is in the reciprocal axes of the conventional cell."]}, "run_times": {"relaxation_and_ground_state": ["The learned potential PET-OMat, first guess at the structure, which DFT may not use (14 atoms): 9 s on 4 vCPUs (Intel Xeon).", "r²SCAN+U single point, 12 runs (spin-polarised): from 27 s (14 atoms, 18 k-points, light settings) to 6.0 min (14 atoms, 30 k-points) on 4 vCPUs, summing to 21 min.", "r²SCAN+U single point, 13 runs (spin-polarised): from 32 s (28 atoms, 12 k-points, light settings) to 3.2 min (28 atoms, 64 k-points) on 16 vCPUs (Intel Xeon), summing to 17 min.", "r²SCAN+U search for the lowest filling of the orbitals, 3 runs (14 atoms, 9 k-points, spin-polarised, light settings): 22 s to 3.8 min each on 4 vCPUs (Intel Xeon), summing to 7.8 min.", "r²SCAN+U relaxation, 7 runs (spin-polarised): from 24 s (14 atoms, 36 k-points, 2 steps) to 8.9 min (14 atoms, 30 k-points, 17 steps) on 16 vCPUs, summing to 26 min.", "r²SCAN+U single point with band energies, 2 runs (14 atoms, 128 k-points, spin-polarised): 1.9 min (bands at 39 k-points) and 2.3 min (bands at 62 k-points) on 16 vCPUs (Intel Xeon).", "r²SCAN+U single point with band energies (14 atoms, 18 k-points, bands at 14 k-points, spin-polarised): 48 s on 4 vCPUs (Intel Xeon).", "r²SCAN+U+SOC single point with band energies, 2 runs (14 atoms, 18 k-points): 3.6 min (bands at 14 k-points) and 12 min (with a search for the band edges over many further k-points) on 16 vCPUs (Intel Xeon).", "Together these used 19 vCPU-hours."]}}